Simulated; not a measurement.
{"formula": "LaPdScSe3", "space_group": "P2_1/m", "property": "band gap", "method": {"name": "HSE06, without phonons or spin–orbit coupling, but for the values that name the coupling", "program": "dft", "known_error": "In our tests on nine compounds of Pd, Pt or Ir without moments, none an oxide, fluoride or chloride, HSE06 missed the measured gap by 0.3 eV on average, either way."}, "notes": ["HSE06's band edges were sought on its k-mesh, at points where the ground state's bands lie at or near their edges, and where its own levels pointed to a narrower gap. So a place that symmetry doesn't fix is usually taken from those bands, and is only rough.", "The change that spin–orbit coupling makes to the gap is from HSE06 made self-consistent with it.", "Coordinates of k are in the reciprocal axes of the conventional cell."], "caution": "The crystal's structure or ground state is in some doubt; see the notes after the results.", "values": {"band_gap_eV": 0.22, "gap_type": "indirect", "valence_top_at": "Γ", "conduction_bottom_at": "zone-boundary point k = (0, 0, 0.5)", "least_direct_gap_eV": 0.33, "least_direct_gap_at": "near k = (0.02, 0, 0.24)", "band_gap_with_spin_orbit_eV": 0.21, "least_direct_gap_with_spin_orbit_eV": 0.33}, "structure": {"cell": {"a": 7.57, "b": 3.976, "c": 9.378, "beta": 105.2}, "sites": [["La", "2e", 0.2262, 0.25, 0.2886], ["Pd", "2e", 0.0987, 0.25, 0.5985], ["Sc", "2e", 0.6908, 0.25, 0.1728], ["Se", "2e", 0.0747, 0.25, 0.8612], ["Se", "2e", 0.5723, 0.25, 0.8643], ["Se", "2e", 0.7027, 0.25, 0.4601]], "relaxed_in": "r²SCAN", "starting_structure": "a calculated one from the Alexandria database"}, "ground_state": {"method": "r²SCAN", "program": "dft", "energy_above_hull_meV_per_atom": 40, "band_gap_eV": 0.0, "magnetic_order": "none"}, "notes_on_the_results": {"notes": ["The remaining notes are on the crystal's structure and ground state.", "The ground state's bands, in r²SCAN, touch or overlap only slightly, and that functional can close a real gap."]}, "run_times": {"this_property": ["HSE06 single point with band energies, 14 runs (12 atoms): from 28 s (18 k-points, bands at 9 k-points) to 91 s (70 k-points, bands at 14 k-points) on 16 vCPUs (AMD EPYC), summing to 11 min.", "HSE06 single point, 3 runs (12 atoms): from 96 s (18 k-points) to 2.7 min (70 k-points) on 16 vCPUs (AMD EPYC), summing to 6.0 min.", "r²SCAN+SOC single point with band energies (12 atoms, 100 k-points, with a search for the band edges over many further k-points): 34 s on 16 vCPUs (AMD EPYC).", "HSE06+SOC single point with band energies, 3 runs (12 atoms, 36 k-points): from 4.1 min (bands at 1 k-point) to 5.1 min (bands at 10 k-points) on 32 vCPUs (AMD EPYC), summing to 14 min.", "Together these used 12 vCPU-hours."]}}